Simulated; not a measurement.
{"formula": "Mg3Rh4Sb", "space_group": "R-3m", "property": "Mössbauer parameters", "of": {"nucleus": "121Sb"}, "method": {"name": "r²SCAN", "program": "dft", "known_error": "In our tests its isomer shifts missed 16 measured ones by 0.5 mm/s on average, and its quadrupole couplings missed 83 measured ones of various elements, three of them Sb's, by 10% in the median."}, "notes": ["The parameters are for atoms at rest. Velocities are for the γ ray of 37.13 keV. The coupling is eQVzz, for the ground level's tabulated quadrupole moment Q of −543 mb (Stone, IAEA, INDC(NDS)-0833, 2021).", "The isomer shift is against InSb, from the density at the nucleus by a straight line that is fitted to the measured shifts of 16 sites. In our tests that line put InSb itself at +0.47 mm/s, and not at zero. How well it ranks similar crystals hasn't been tested.", "Spin–orbit coupling is left out, which can move the gradients at and beside Sb. In our tests it moved some heavy elements' by next to nothing, and Bi's in Bi₂Se₃ by over half."], "caution": "The crystal's structure or ground state is in some doubt; see the notes after the results.", "structure": {"cell": {"a": 4.41, "c": 21.556}, "sites": [["Mg", "3a", 0, 0, 0], ["Mg", "6c", 0, 0, 0.2549], ["Rh", "6c", 0, 0, 0.1278], ["Rh", "6c", 0, 0, 0.378], ["Sb", "3b", 0, 0, 0.5]], "relaxed_in": "r²SCAN", "starting_structure": "a calculated one from the Alexandria database"}, "values": {"sites": {"Sb": {"isomer_shift_mm_per_s": 3.55, "quadrupole_coupling_mm_per_s": 1.55, "Vzz_1e21_V_per_m2": -3.54, "asymmetry": 0, "Vzz_axis": "along c (towards a neighbouring Rh)"}}}, "ground_state": {"method": "r²SCAN", "program": "dft", "energy_above_hull_meV_per_atom": 14, "magnetic_order": "none"}, "notes_on_the_results": {"notes": ["By Löwdin's projections, Sb's valence shell holds 1.50 s and 3.50 p electrons, of which the p orbital along the axis of Vzz holds 1.17 electrons, and the two across it 1.16 each on average. These counts move charge from anions to cations, so they compare only between sites with like neighbours, and to about 0.03 electron. In our tests an imbalance of under 0.2 electron followed the gradient poorly. In a few test crystals an s electron was worth about −19 mm/s of shift, and a p electron +1.", "The remaining notes are on the crystal's structure and ground state.", "The crystal lies 14 meV per atom above another structure of this formula, one from our own calculations in space group Im-3m."]}, "run_times": {"this_property": ["r²SCAN single point with electric field gradients, 2 runs (8 atoms): 8 s (1,728 k-points) and 17 s (4,000 k-points) on 16 vCPUs (AMD EPYC).", "r²SCAN single point (8 atoms, 864 k-points): 17 s on 4 vCPUs (AMD EPYC).", "Together these used 7.8 vCPU-minutes."]}}